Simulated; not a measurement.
{"formula": "CaGe(SO4)3", "space_group": "R3c", "property": "Bader charges", "method": {"name": "r²SCAN, with Bader's analysis of the density", "program": "our DFT code", "known_error": "In our tests on over 100 crystals, our DFT code's and VASP's mean charges of an element differed by 0.01 e in the median, and by about 0.3 e at most, in perchlorates, where our DFT code's match a calculation with all the electrons."}, "notes": ["Sites are numbered by element in the order of the structure's list, and are given only where an element's atoms differ by 0.05 e or more.", "A Bader charge is not an oxidation state: in a salt it's usually smaller, and in an alloy it also counts how the atoms share the space.", "Our own script averages the atoms' charges, and gives any maximum of the density on a bond between two like atoms of a non-metal or metalloid to those atoms.", "The remaining notes are on the crystal's structure and ground state.", "The gap in r²SCAN is typically 20 to 30% too narrow, by our tests."], "caution": "The crystal's structure or ground state is in some doubt; see the notes after the results.", "values": {"mean_charges_e": {"Ca": 1.72, "Ge": 2.67, "S": 4.11, "O": -1.39}, "charges_of_unlike_sites_e": {"O1": -1.42, "O2": -1.36, "O3": -1.42, "O4": -1.36}, "mean_basin_volumes_Å3": {"Ca": 12.7, "Ge": 6.1, "S": 3.4, "O": 15.1}}, "structure": {"cell": {"a": 8.476, "c": 21.963}, "sites": [["Ca", "6a", 0, 0, -0.001], ["Ge", "6a", 0, 0, 0.2189], ["S", "18b", 0.0976, 0.3621, 0.2888], ["O", "18b", 0.0347, 0.2869, 0.9809], ["O", "18b", 0.1233, 0.2034, 0.2712], ["O", "18b", 0.1349, 0.482, 0.238], ["O", "18b", 0.2439, 0.4512, 0.3381]], "relaxed_in": "r²SCAN", "starting_structure": "a calculated one from the Materials Project"}, "ground_state": {"method": "r²SCAN", "program": "our DFT code", "energy_above_hull_meV_per_atom": 4, "magnetic_order": "none"}, "notes_on_the_results": {"notes": ["The basins leave out 8% of the cell, where the density is under 0.001 electrons per bohr³.", "The remaining notes are on the crystal's structure and ground state.", "The crystal's relaxation moved far from the starting structure."]}, "run_times": {"this_property": ["Our DFT code, r²SCAN single point with Bader charges (34 atoms, 108 k-points): 27 s on 16 vCPUs (AMD EPYC)."]}}